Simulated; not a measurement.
{"step": "Al(Me-amd)(CH3)* → Al(Me-amd)* + CH3*", "abbreviations": {"Me-amd": "N,N'-dimethylacetamidinate, C4H9N2"}, "face": "NiAl(100)", "about": "Part of a network of reactions for the thermal atomic layer deposition of NiAl on itself. The slab was cut from the crystal at rev-vdW-DF2's lattice (a = 2.881 Å), and is 8.6 Å thick, with its lowest 57% of atoms held and Al outermost. In rev-vdW-DF2 its surface energy is 26% above that of the lowest face that was tried, (110), at chemical potentials midway between those of the film's equilibria with its two neighbouring solids. In rev-vdW-DF2's tests of this slab with Cl, CO and an adatom, a finer k-mesh than the energies' moved an energy of adsorption by up to 0.02 eV (1.4%), a wider cell (where the site was the same) by 0.007 eV (0.4%), and more held layers by 0.03 eV (1.9%), where the percentages are of those energies' mean size.", "method": "Plane-wave PAW DFT in our DFT code. rev-vdW-DF2 made the structures and vibrations, from starts that learned potentials proposed, and r²SCAN+rVV10, optB88-vdW and RPBE are single points on those structures. optB88-vdW is close kin to rev-vdW-DF2, so their agreement shows little, and RPBE has no dispersion, so it binds large fragments too weakly. A star marks what is adsorbed. Each fragment is alone in its cell on a clean face, where a film that grows is crowded and rough. Energies are electronic, with no zero-point energy unless they say so. The slab is Al48Ni36, with its lowest 48 atoms held, in a cell of 1.00 nm² by 27.5 Å, with a dipole correction. Its k-mesh is 2×2 shifted for structures and 3×3 shifted for energies, which are extrapolated from a Gaussian smearing of 0.2 eV. Each energy had a search for lower electronic states. rev-vdW-DF2's also tested for a magnet, and the other methods have spin only where it found one. Wavenumbers are with the slab held still, so by the reduced mass the stretch of a bond to one of its atoms is too low, by up to about half where that atom is much the lighter. Reactants and products are each at their lowest found, and apart, from runs that aren't among those timed here. Atoms count as bonded within 1.22 times the sum of their covalent radii plus 0.1 Å, and hollows of different stacking aren't told apart.", "search": "The learned potential PET-MAD began 18 scans and 40 guesses with the bonds half made, and refined the lowest, which it also tried at 24 other places. Another learned potential climbed from 32 copies of the lowest tops. DFT tried 1 of the lowest paths, and a lower one may exist. Moves between sites and conformers are taken to be faster than the step. One calculator jumped between all these structures, which is the likely cause of any warning on its trajectory's energy.", "known_errors": ["Against 15 barriers of small molecules on Ru, Rh, Ir and NiAl, derived from measurements (three are those of functionals that match molecular beams, one of them RPBE), the mean absolute error was 0.41 eV (46% of the mean size) in rev-vdW-DF2, 0.50 (55%) in r²SCAN+rVV10, 0.35 (39%) in optB88-vdW and 0.16 (18%) in RPBE. On average rev-vdW-DF2 put the 7 from the gas 0.56 eV (77%) too low, the 5 splittings on the surface 0.29 eV (31%) too low and the 3 recombinations 0.28 eV (22%) too high. In rev-vdW-DF2, 29 differences between them of over 0.2 eV (0.87 on average) were 58% off, and 86% had the right sign. So rev-vdW-DF2 missed our pass mark (0.2 eV and 25%, with differences under 50% off and 85% right in sign). RPBE met it. Trends between faces are barely tested. No measured case had a halogen, a precursor or a large ligand, or was on Mo or a silicide.", "In all 26 whole reactions that were checked against tabulated enthalpies (of metal halides, carbonyls and RuO₄), all four methods put the way from the gaseous precursor to the film too far uphill, by a mean 1.6 to 1.9 eV a molecule (47% to 57% of the mean size). Their spread doesn't show this error, and how it's shared among the steps is unknown.", "A random 162 steps were searched again on PET-MAD alone, about three times as hard and from another seed. In rev-vdW-DF2 its top was over 0.1 eV lower (about 14% of a typical barrier) in 24, and that much higher in 11. Only 10 of the lower ones were converged saddles that lead to the products, and those were at most 0.5 eV lower.", "As a test of the program alone, VASP made r²SCAN+rVV10 single points on the same structures for 1099 steps of smaller fragments without spin. Its barriers differed from our DFT code's by a mean 0.004 eV (0.6% of their mean size), and by at most 0.03."], "outcome": "The top is a saddle that was converged on DFT's forces, with a negative curvature along its mode. DFT relaxations from its two sides gave the structures before and after it. Those could stop at 0.05 eV/Å, so either may be a shelf and no true minimum.", "top_above_the_reactants_eV": {"rev-vdW-DF2": 1.02, "r²SCAN+rVV10": 1.05, "optB88-vdW": 1.13, "RPBE": 1.25, "range": "0.23 eV, 21% of their mean size (0.11 eV without RPBE)"}, "reaction_energy_eV": {"rev-vdW-DF2": -0.03, "r²SCAN+rVV10": -0.02, "optB88-vdW": 0.03, "RPBE": 0.14, "range": "0.17 eV, of values near zero (0.06 eV without RPBE)", "signs": "too near zero to tell"}, "rates": {"about": "By transition-state theory, at kT/h over the highest in free energy of the top and the two sides, with no tunnelling, diffusion or count of equivalent paths. Where two fragments meet, a constant is per site, and is to be multiplied by both coverages. The adsorbate's atoms vibrate harmonically on a rigid slab, with imaginary modes and those under 50 cm⁻¹ raised to that, which understates the entropy of what is loosely bound.", "°C": [200, 300, 400], "forward": {"rev-vdW-DF2_zero_point_change_to_the_top_eV": -0.04, "rev-vdW-DF2_prefactor_over_the_top_at_300_°C_per_s": "1.0e+12", "log10_rate_constant_per_s": {"rev-vdW-DF2": [1.6, 3.4, 4.7], "r²SCAN+rVV10": [1.2, 3.1, 4.5], "optB88-vdW": [0.4, 2.4, 3.9], "RPBE": [-0.9, 1.4, 3.0], "range": [2.5, 2.0, 1.7], "range_without_RPBE": [1.2, 1.0, 0.8]}}, "backward": {"rev-vdW-DF2_zero_point_change_to_the_top_eV": -0.02, "rev-vdW-DF2_prefactor_over_the_top_at_300_°C_per_s": "9.8e+11", "log10_rate_constant_per_s": {"rev-vdW-DF2": [1.1, 3.0, 4.3], "r²SCAN+rVV10": [0.9, 2.8, 4.2], "optB88-vdW": [0.4, 2.5, 3.9], "RPBE": [0.3, 2.4, 3.8], "range": [0.8, 0.6, 0.5], "range_without_RPBE": [0.7, 0.5, 0.4]}}}, "in_rev-vdW-DF2": {"apart": {"Al(Me-amd)(CH3)*": "Al to 3 Al; N to 1 Al (×2); C to 1 Al", "Al(Me-amd)*": "Al to 4 Al; N to 1 Al; C to 1 Al; N to 2 Al", "CH3*": "C to 1 Al"}, "along_the_path": {"before": {"eV_against_the_top_on_the_structures_mesh": -0.73, "parting_Al1–C2_Å": 1.99, "bonded": "Al to 4 Al; N to 2 Al; C to 1 Al; N to 1 Al"}, "top": {"eV_against_the_top_on_the_structures_mesh": 0.0, "parting_Al1–C2_Å": 2.56, "bonded": "Al to 4 Al and 1 Ni; C to 1 Al (×2); N to 2 Al; N to 1 Al"}, "after": {"eV_against_the_top_on_the_structures_mesh": -0.08, "parting_Al1–C2_Å": 2.94, "bonded": "Al to 4 Al; C to 1 Al (×2); N to 2 Al; N to 1 Al"}}, "at_the_top": {"bonds_to_the_slab_Å": {"Al1–Al(s)": [2.54, 2.63, 2.72, 2.72], "Al1–Ni(s)": [2.74], "C2–Al(s)": [2.08], "N10–Al(s)": [1.96, 2.11], "C11–Al(s)": [2.17], "N16–Al(s)": [2.03]}, "own_bonds_Å": {"C6–N10": 1.48, "N10–C11": 1.51, "C11–C12": 1.53, "Al1–N16": 2.0, "C11–N16": 1.53, "N16–C17": 1.48}, "bader_charge_e": -2.62, "bader_charges_e": {"Al1": 0.59, "C2": -0.77, "C6": 0.28, "N10": -1.46, "C11": -0.01, "C12": 0.01, "N16": -1.49, "C17": 0.28}, "work_function_eV": {"clean": 4.22, "with_it": 3.44}, "d_band_centre_of_the_bonded_atoms_when_clean_eV": -1.98, "largest_move_of_a_slab_atom_Å": 0.24, "wavenumbers_cm-1": "116i 122 126 128 138 145 163 199 224 244 267 270 292 308 322 337 365 378 395 403 492 528 546 631 639 711 772 984 1003 1019 1052 1066 1090 1096 1135 1157 1171 1349 1353 1375 1382 1390 1418 1425 1430 1438 1450 1458 2837 2873 2887 2889 2906 2958 2964 2976 2976 2987 2992 3009", "structure_Å": "Al1 0.00 0.00 1.58; C2 0.38 -2.44 2.28; H3 0.03 -3.49 2.40; H4 -0.28 -1.88 2.98; H5 1.41 -2.37 2.66; C6 -3.49 -0.06 2.65; H7 -2.61 -0.23 3.29; H8 -4.28 0.43 3.24; H9 -3.87 -1.05 2.34; N10 -3.14 0.71 1.44; C11 -2.44 2.02 1.73; C12 -3.00 2.67 2.99; H13 -4.10 2.76 2.87; H14 -2.61 3.69 3.12; H15 -2.80 2.11 3.92; N16 -0.93 1.75 1.82; C17 -0.22 2.67 2.74; H18 0.87 2.50 2.64; H19 -0.42 3.73 2.49; H20 -0.50 2.50 3.79; Ni(s) -0.04 -0.23 -1.15; Al(s) 0.32 -2.33 0.20; Al(s) -0.45 1.95 -0.14; Al(s) 2.10 0.26 0.17; Al(s) -2.17 -0.50 0.02; Al(s) -4.41 0.98 -0.04; Al(s) -2.81 3.32 0.03"}}, "run_times": ["a search for a fragment's poses with the learned potential PET-MAD (104 atoms): 687 s on 16 vCPUs (Intel Xeon).", "a search for a step's saddles with the learned potential PET-MAD (104 atoms): 1,272 s on 16 vCPUs (Intel Xeon).", "rev-vdW-DF2 search for a saddle and its ends in our DFT code, with the learned potential PET-MAD choosing the steps (104 atoms): 431 s on 16 vCPUs (AMD EPYC).", "rev-vdW-DF2 relaxation of a slab in our DFT code (84 atoms): 53 s on 16 vCPUs (Intel Xeon).", "rev-vdW-DF2 single point on a slab in our DFT code, with a search for lower electronic states, 3 runs (84 to 104 atoms): 37 to 256 s each on 16 vCPUs (AMD EPYC, Intel Xeon).", "r²SCAN+rVV10 single point on a slab in our DFT code, with a search for lower electronic states, 2 runs (84 to 104 atoms): 123 to 130 s each on 16 vCPUs (AMD EPYC).", "optB88-vdW single point on a slab in our DFT code, with a search for lower electronic states, 2 runs (84 to 104 atoms): 65 to 73 s each on 16 vCPUs (AMD EPYC, Intel Xeon).", "RPBE single point on a slab in our DFT code, with a search for lower electronic states, 2 runs (84 to 104 atoms): 42 to 44 s each on 16 vCPUs (AMD EPYC, Intel Xeon).", "searches for saddles and their ends with a learned potential, and not DFT (104 atoms): 36 s on one shared H100.", "rev-vdW-DF2 force constants of an adsorbate by finite differences in our DFT code, 4 runs (104 atoms): 349 to 485 s each on 16 vCPUs (AMD EPYC)."]}